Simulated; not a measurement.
{"formula": "Ti", "space_group": "P6_3/mmc", "property": "relaxed structure and ground state", "method": {"name": "optB86b-vdW", "program": "VASP 6.6.1", "in_general": "The crystal is relaxed with density functional theory in VASP, a plane-wave PAW code, using optB86b-vdW, a nonlocal van der Waals functional, with spin. DFT starts from a learned potential's guess (PET-MAD or PET-OMat) where that lies near the starting structure, and from the starting structure too where the guess goes far. A few collinear magnetic orders are tried wherever a moment survives, and the relaxation keeps the starting symmetry unless such an order lowers it. All this is at 0 K, for perfectly ordered crystals, without zero-point energy, spin–orbit coupling or a Hubbard U. VASP gives the energies, forces and stresses, and our own optimiser moves the atoms and the cell, with the stress corrected for the finite cutoff."}, "structure": {"cell": {"a": 2.911, "c": 4.608}, "sites": [["Ti", "2c", "1/3", "2/3", 0.25]], "relaxed_in": "optB86b-vdW", "starting_structure": "a measured one from the Crystallography Open Database", "before_relaxation": {"space_group": "P6_3/mmc", "cell": {"a": 2.95, "c": 4.686}, "sites": [["Ti", "2c", "1/3", "2/3", 0.25]]}}, "values": {"volume_Å3_per_atom": 16.91, "density_g_per_cm3": 4.7, "formation_energy_eV_per_atom": 0.011, "band_gap_eV": 0.0, "magnetic_order": "none"}, "measured": ["Measured at an unlisted temperature: a = 2.950 Å and c = 4.686 Å (Acta Geologica Sinica 87, 1275, 2013; COD 9017383). The relaxed volume is 4.2% smaller."], "notes_on_the_results": {"notes": ["Relaxed Ti: space group P6_3/mmc, 2 atoms in the primitive cell, 16.91 Å³ per atom, 4.70 g/cm³", "Neighbours: Ti has 12 Ti (6 at 2.85 and 6 at 2.91 Å) [anticuboctahedron].", "Formation energy: 0.011 eV per atom, from ω-Ti (space group P6/mmm; optB86b-vdW puts this form 11 meV per atom lower than hcp Ti).", "Magnetism: no moments. No lower state came from starting with parallel or opposed spins.", "Band gap (optB86b-vdW): none, so it is a metal. The density of states at the Fermi level, averaged over about 0.1 eV, is 0.95 per eV per atom."]}, "run_times": {"this_calculation": ["VASP, optB86b-vdW single point, 7 runs (light settings): from 12 s (2 atoms, 1,352 k-points) to 69 s (4 atoms, 784 k-points, spin-polarised) on 16 vCPUs, summing to 4.0 min.", "The learned potential PET-OMat, finite-difference Hessian to precondition DFT's relaxation, 2 runs (2 atoms): 9 to 12 s each on 4 vCPUs (Intel Xeon).", "VASP, optB86b-vdW relaxation, 2 runs (2 atoms, 3 steps): 37 s (1,764 k-points) and 71 s (3,888 k-points) on 16 vCPUs.", "VASP, optB86b-vdW single point with band energies (2 atoms, 1,764 k-points, bands at 259 k-points): 37 s on 16 vCPUs (Intel Xeon).", "Together these used 1.7 vCPU-hours."]}}